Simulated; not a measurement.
{"formula": "BaTi2O5", "space_group": "C2", "property": "surface energy and band edges", "of": {"face": "(0 1 0)", "terminations": ["Ba3Ti4O15, with 2 Ti at 0.14 Å beneath it as cut", "2 Ti, with Ba3Ti4O15 at 0.14 Å beneath it as cut"]}, "method": {"name": "r²SCAN on a slab", "program": "dft"}, "notes": ["The cut breaks 15.4 Ba–O (2.68 to 3.29 Å) and 7.7 Ti–O (1.79 to 2.14 Å) bonds per nm², for the two new faces together.", "The slab's two sides differ, so its energy and stress are their means, and any pair of numbers is in the order of the terminations.", "The slab is bare and stoichiometric. A learned potential (PET-OMat) chose its cut.", "The remaining notes are on the crystal's structure and ground state.", "The gap in r²SCAN is typically 20 to 30% too narrow, by our tests."], "caution": "Some of these results are doubtful; see the notes after them.", "structure": {"cell": {"a": 16.902, "b": 3.926, "c": 9.475, "beta": 102.98}, "sites": [["Ba", "2a", 0, 0, 0], ["Ba", "4c", 0.1317, 0.9979, 0.4836], ["Ti", "4c", 0.0387, 0.4714, 0.7095], ["Ti", "4c", 0.1665, 0.5054, 0.1955], ["Ti", "4c", 0.2064, 0.5098, 0.8729], ["O", "2b", 0, 0.51, 0.5], ["O", "4c", 0.035, 0.0162, 0.7093], ["O", "4c", 0.0577, 0.5111, 0.2111], ["O", "4c", 0.1084, 0.5051, 0.9263], ["O", "4c", 0.1525, 0.5059, 0.6858], ["O", "4c", 0.1753, 0.0065, 0.1627], ["O", "4c", 0.2109, 0.5032, 0.3776], ["O", "4c", 0.2352, 0.0073, 0.8991]], "relaxed_in": "r²SCAN", "starting_structure": "a measured one from the Crystallography Open Database", "slab": {"atoms": 216, "thickness_A": 17.7, "surface_cell": {"a": 9.47, "b": 16.9, "gamma": 77.0}}}, "values": {"mean_surface_energy_J_per_m2": null, "ionisation_energy_eV": null, "electron_affinity_eV": null}, "ground_state": {"method": "r²SCAN", "program": "dft", "energy_above_hull_meV_per_atom": 5, "magnetic_order": "none"}, "notes_on_the_results": {"notes": ["As cut, the slab has an electric field inside, from a polar cut or from charge that passes between its sides, and it wasn't relaxed. Another termination of this face needn't have one. Such a field tilts a slab's levels, and makes its energy depend on its thickness. So its figures are unreliable, and none is given as a value."], "on_the_method": {"known_error": "None applies, since it gives no value."}}, "run_times": {"this_property": ["The learned potential PET-OMat, first guess at the structure, which DFT may not use (24 atoms): 13 s on 4 vCPUs (AMD EPYC).", "The learned potential PET-OMat, screening and relaxations of candidate slabs, 5 runs: from 9 s (at most 128 atoms) to 9.7 min (at most 128 atoms, 15 faces) on 16 vCPUs (AMD EPYC), summing to 15 min.", "r²SCAN single point, 15 runs: from 15 s (24 atoms, 78 k-points) to 36 min (216 atoms, 6 k-points, cell with vacuum) on 16 vCPUs, summing to 88 min.", "r²SCAN single point (216 atoms, 24 k-points, cell with vacuum): 2.6 h on 32 vCPUs (AMD EPYC).", "r²SCAN single point, 2 runs (24 atoms): 23 s (54 k-points) and 39 s (63 k-points) on 4 vCPUs (AMD EPYC).", "r²SCAN relaxation in a fixed cell, 4 runs (cell with vacuum): from 5.5 min (48 atoms, 10 k-points, 10 steps) to 47 min (144 atoms, 6 k-points, 9 steps) on 16 vCPUs, summing to 78 min.", "r²SCAN single point with band energies, 2 runs (cell with vacuum): 8.7 min (72 atoms, 18 k-points, bands at 26 k-points) and 20 min (144 atoms, 9 k-points, bands at 20 k-points) on 16 vCPUs.", "r²SCAN single point with band energies, 2 runs (24 atoms, 36 k-points, bands at 1 k-point): 14 to 15 s each on 4 vCPUs (AMD EPYC).", "HSE06 single point with band energies (24 atoms, 36 k-points, bands at 3 k-points): 5.5 min on 16 vCPUs (AMD EPYC).", "HSE06 single point (96 atoms, 4 k-points, cell with vacuum): 37 min on 32 vCPUs (AMD EPYC).", "HSE06 single point (48 atoms, 8 k-points, cell with vacuum): 15 min on 16 vCPUs (AMD EPYC).", "Together these used 163 vCPU-hours.", "These runs were for 4 cuts of its faces together."]}}